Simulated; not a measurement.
{"formula": "SnSiF6", "space_group": "Fm-3m", "property": "electronic permittivity and Born charges", "method": {"name": "HSE06 perturbation theory, with the ions held, on the structure from r²SCAN", "program": "dft", "known_error": "In our tests of HSE06 on 19 crystals without moments, the electronic permittivity was typically 2% from the measured one, and at worst 35% too low."}, "notes": ["The indices and the reflectance, at normal incidence, hold well below the gap and above the vibrations, and the polarisability is by Clausius and Mossotti's relation.", "Tensors have x along a and y in the plane of a and b, and a Born tensor is that of the atom at its site's listed position, with a row for each direction of the field.", "The values leave out spin–orbit coupling.", "The remaining notes are on the crystal's structure and ground state.", "The gap of a halide in r²SCAN is typically 25 to 35% too narrow, by our tests."], "caution": "Some of these results are doubtful; see the notes after them.", "values": {"electronic_permittivity": 2.08, "refractive_index": 1.44, "principal_refractive_indices": [1.444, 1.444, 1.444], "birefringence": 0.0, "reflectance_below_the_gap": 0.033, "electronic_polarisability_Å3_per_formula_unit": 8.7, "electronic_permittivity_tensor": [[2.08, 0, 0], [0, 2.08, 0], [0, 0, 2.08]], "born_charges_e": [{"site": "Sn", "mean": 3.1}, {"site": "Si", "mean": 4.28}, {"site": "F", "mean": -1.23, "tensor": [[-2.39, 0, 0], [0, -0.65, 0], [0, 0, -0.65]]}]}, "structure": {"cell": {"a": 8.188}, "sites": [["Sn", "4a", 0, 0, 0], ["Si", "4b", 0.5, 0.5, 0.5], ["F", "24e", 0.293, 0, 0]], "relaxed_in": "r²SCAN", "starting_structure": "a calculated one from the Alexandria database"}, "ground_state": {"method": "r²SCAN", "program": "dft", "energy_above_hull_meV_per_atom": 58, "magnetic_order": "none"}, "notes_on_the_results": {"notes": ["The structure's stability wasn't tested in HSE06. In r²SCAN a vibration at Γ is imaginary, at 48i cm⁻¹.", "The remaining notes are on the crystal's structure and ground state.", "The crystal lies 58 meV per atom above another structure of this formula, one built by analogy with a form of SnGeF₆, in space group C2/c."]}, "run_times": {"this_property": ["HSE06 single point (8 atoms, 16 k-points): 4 s on 16 vCPUs (Intel Xeon).", "HSE06 DFPT permittivity and Born charges with their ground state (8 atoms, 16 k-points, further k-points of its own for the field's response): 22 s on 16 vCPUs (Intel Xeon).", "Together these used 6.9 vCPU-minutes."]}}